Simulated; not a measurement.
{"formula": "Mg4AuGa", "space_group": "P4/mmm", "property": "plasma frequency and Fermi velocity", "method": {"name": "r²SCAN", "program": "The DFT code and BoltzTraP2 26.3.1", "known_error": "In our tests on 28 metals, its plasma frequencies missed the measured ones by 13% in the median and were mostly too high, most of all in the magnets Fe and FeSn, at 1.7 and 2.6 times the measured."}, "notes": ["BoltzTraP2 interpolated the bands from 356 irreducible k-points. The sums over the Fermi surface are at 300 K, without spin–orbit coupling. The plasma frequency is Drude's, unscreened. All electrons are taken to have one mean free path λ, which isn't calculated. Correlations that make electrons heavier are left out."], "structure": {"cell": {"a": 4.547, "c": 6.394}, "sites": [["Mg", "4i", 0, 0.5, 0.2485], ["Au", "1a", 0, 0, 0], ["Ga", "1d", 0.5, 0.5, 0.5]], "relaxed_in": "r²SCAN", "starting_structure": "a calculated one from the Alexandria database"}, "values": {"plasma_frequency_eV": 5.83, "rms_fermi_velocity_1e5_m_per_s": 7.84, "resistivity_times_mean_free_path_1e-16_ohm_m2": 12.2, "lowest_plasma_frequency_eV": 5.22, "highest_plasma_frequency_eV": 6.12, "resistivity_times_mean_free_path_along_best_axis_1e-16_ohm_m2": 11.2, "resistivity_times_mean_free_path_along_worst_axis_1e-16_ohm_m2": 14.7}, "ground_state": {"method": "r²SCAN", "program": "dft", "energy_above_hull_meV_per_atom": 81, "magnetic_order": "none"}, "notes_on_the_results": {"notes": ["The plasma frequency is 6.12 eV in the ab plane and 5.22 along c, with a root mean square of 5.83. On their own k-mesh, these sums have 0.47 states per eV and atom at the Fermi level.", "The resistivity times λ is 11.2 × 10⁻¹⁶ Ω m² in the ab plane and 14.7 along c, with a harmonic mean of 12.2."]}, "run_times": {"this_property": ["r²SCAN single point with band energies, 2 runs (6 atoms, 360 k-points): 10 s (bands at 60 k-points) and 18 s (bands at 160 k-points) on 4 vCPUs (AMD EPYC).", "r²SCAN single point with band energies, 3 runs (6 atoms, 360 k-points): from 5 s (bands at 356 k-points) to 7 s (bands at 320 k-points) on 16 vCPUs (AMD EPYC), summing to 19 s.", "BoltzTraP2, band interpolation and Boltzmann transport, 3 runs (6 atoms, 5 bands): from 11 s (60 irreducible k-points) to 12 s (160 irreducible k-points) on 4 vCPUs (Intel Xeon), summing to 34 s.", "Together these used 9.2 vCPU-minutes."]}}